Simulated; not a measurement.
{"material": "amorphous SiO₂/largely crystalline HfO₂ with an oxide layer of 75% Sn and 25% Ge", "family": "dipole layers between amorphous silica and largely crystalline hafnia", "design": {"dopant": "Sn", "codopant": "Ge", "share": 25}, "added_cations_1e14_per_cm2": {"Ge": 1.81, "Sn": 5.44}, "method": "Learned potentials made this structure. NEP89 quenched the two films, and PET-MAD relaxed them, and then, with every mass set to 25 u, melted the middle of the stack at 5000 K, held it at 3200 K for 4.5 ps, cooled it to 1400 K in 9 ps and then to 100 K, and relaxed it. r²SCAN at 500 eV (PAW, Γ point, dipole correction) then relaxed it for up to 12 steps, towards 0.12 eV/Å. Atoms tagged 0 stayed where the potentials put them, and those tagged 2 moved as one body. The undoped stacks' and crystalline oxides' values were calculated beforehand in the DFT code, with the same PAW files. A threshold shift is the vacuum step of a blank, which is the same stack with a layer of HfO₂, less this stack's.", "check_against_measurements": "This method missed its check: for six elements, differences between mean shifts were 0.32 V off, where 0.25 was allowed and predicting no change gives 0.44. That supports a large change's direction, and not its size. The other quantities are unchecked. No measured shift was compared for Ge. No measured shift was compared for Sn.", "limits": "There is no silicon channel, gate metal or fixed charge, and the layer was put at the interface by hand. The potentials have no explicit long-range electrostatics. PET-MAD's energies favour large dipoles more than r²SCAN's do, so it probably exaggerates differences between layers. The slab's free faces can set its gap. The melt's height is fixed by an assumed volume for each oxide, which the added thickness mostly repeats.", "note": "This is one small glass. Its step scatters from glass to glass by 0.6 to 1.2 V, depending on the layer, so only the mean of many is a prediction. A state's shares are as the DFT code divides it among the atoms, and another division would give other shares.", "zero_of_the_shifts": "The blank only adds HfO₂ to HfO₂, which should shift nothing, yet its vacuum step lies 0.26 ± 0.05 V from that of the stack with no layer, for an unknown cause. So the zero of these shifts is unsure by about that much, and those from the blank were mostly more negative than the measured ones.", "threshold_shift_of_all_cells_V": {"mean": 0.03, "standard_error": 0.074, "cells": 123, "mean_from_the_stack_with_no_layer": 0.295}, "r2SCAN": {"vacuum_step_hafnia_less_silica_eV": -1.374, "slab_gap_eV": 2.527, "highest_filled_state_shares": {"O": 0.95, "Si": 0.0, "Hf": 0.05, "Sn": 0.0, "Ge": 0.0}, "lowest_empty_state_shares": {"O": 0.6, "Si": 0.02, "Hf": 0.02, "Sn": 0.33, "Ge": 0.02}, "threshold_shift_V": -0.307, "largest_force_left_eV_per_angstrom": 0.106, "dopants": {"Ge": {"effective_coordination_number": 3.98, "oxygen_bond_angstrom": 1.745, "share_of_its_oxygens_on_Si": 0.62, "share_of_its_oxygens_on_Hf": 0.12}, "Sn": {"effective_coordination_number": 4.46, "oxygen_bond_angstrom": 1.997, "share_of_its_oxygens_on_Si": 0.45, "share_of_its_oxygens_on_Hf": 0.3}}, "Si_O_Si_bridges": 41, "oxygens_on_one_Si": 14, "O_O_bonds": 0}, "structure_from_the_learned_potentials": {"cell_angstrom": [10.5, 10.5, 30.0], "elements": "O O Si O O Si O Si Si O O O Si O O O O O O O O O O Si O O O O O Si Si O Si Si O O O O Si O O O O Si Si O Si Si Si O O Si Si O Si O O O Si O O O Si O Si O O Si O O O Si O O Hf O O O Hf O Hf O O O O O O Hf O O Hf O O O O O Hf O Hf O Hf O Hf O Hf Hf O Hf Hf Hf O Hf O O Hf O O Hf O Hf O Hf O O O O O O O O Hf Hf O Hf O O O O Hf O Hf O O O Sn O O Sn Sn O Sn Sn O O O O O O O Ge O Sn O Ge O O O O", "tags": "101110010000011110111100011001100101111000100010100000101101001000011010121221211211122112111121122211222212222121212122112212211112111222211212111111111111111111111111", "positions_angstrom": [[6.742, 7.353, 11.645], [4.267, 9.809, 9.103], [3.074, 1.402, 11.988], [10.015, 2.855, 13.899], [1.663, 1.851, 12.662], [1.011, 0.326, 7.056], [6.202, 9.382, 7.183], [8.276, 0.36, 12.474], [4.406, 6.244, 7.525], [1.91, 1.123, 5.954], [3.037, 5.492, 7.915], [6.726, 3.792, 5.495], [10.164, 8.204, 6.943], [1.137, 6.463, 10.268], [9.885, 0.535, 12.744], [3.471, 10.446, 12.655], [8.767, 3.957, 11.48], [7.624, 4.59, 7.913], [2.433, 9.047, 10.7], [7.56, 0.296, 13.915], [4.141, 2.594, 12.156], [2.817, 1.119, 10.406], [8.337, 10.475, 8.173], [10.288, 6.881, 9.485], [7.386, 8.302, 9.222], [1.834, 4.008, 9.666], [8.12, 9.555, 11.526], [5.408, 3.419, 7.777], [9.9, 5.67, 8.479], [3.029, 8.921, 12.211], [7.325, 0.78, 15.454], [10.489, 1.35, 7.761], [3.357, 1.663, 6.481], [1.738, 5.092, 10.881], [8.288, 2.269, 6.841], [0.834, 4.623, 12.162], [3.177, 5.336, 11.571], [3.167, 2.46, 18.894], [7.854, 8.13, 10.775], [9.252, 4.658, 5.991], [2.946, 2.609, 7.762], [0.332, 9.541, 6.33], [4.297, 7.941, 12.422], [2.288, 4.052, 8.09], [7.985, 3.82, 6.523], [8.599, 2.178, 9.477], [7.856, 2.855, 10.731], [4.647, 9.438, 7.562], [2.795, 10.208, 9.622], [0.233, 6.815, 6.308], [1.908, 10.267, 8.28], [6.268, 4.406, 8.766], [8.918, 1.454, 8.08], [4.84, 5.424, 6.159], [4.646, 2.456, 15.907], [10.433, 8.205, 8.557], [1.77, 8.314, 13.052], [6.55, 3.695, 10.192], [7.622, 9.087, 7.836], [9.19, 7.203, 10.649], [4.16, 0.255, 6.709], [5.475, 5.844, 8.733], [0.401, 1.487, 13.579], [4.175, 7.852, 7.315], [10.364, 5.351, 6.946], [8.543, 8.26, 6.784], [1.026, 4.237, 7.089], [5.687, 7.208, 12.872], [6.234, 7.973, 14.19], [4.233, 2.712, 5.565], [7.563, 1.639, 11.75], [5.255, 3.833, 6.18], [5.523, 5.615, 13.19], [6.702, 0.722, 24.445], [7.107, 2.41, 20.392], [6.705, 4.221, 24.455], [1.45, 0.72, 24.445], [8.12, 7.712, 20.789], [2.746, 9.462, 24.076], [0.867, 1.029, 15.071], [6.961, 5.951, 20.409], [9.472, 2.47, 22.686], [5.6, 0.699, 20.87], [9.116, 5.497, 13.846], [8.103, 0.617, 20.635], [9.143, 7.722, 24.497], [6.75, 5.968, 22.493], [4.444, 4.095, 19.142], [8.107, 4.21, 20.601], [6.746, 9.472, 22.488], [1.704, 5.988, 20.305], [0.343, 0.805, 20.638], [0.406, 7.69, 20.892], [5.58, 7.684, 20.734], [6.751, 2.478, 22.491], [8.324, 6.056, 18.857], [9.533, 4.322, 19.126], [1.498, 5.966, 22.493], [2.748, 2.466, 24.079], [6.702, 7.723, 24.446], [6.903, 9.428, 20.39], [0.459, 6.845, 15.923], [7.998, 9.468, 24.071], [4.218, 9.464, 22.686], [0.084, 0.72, 22.971], [7.999, 2.468, 24.075], [5.427, 9.497, 18.951], [7.999, 5.968, 24.078], [2.747, 5.963, 24.08], [0.084, 7.718, 22.972], [3.892, 7.716, 24.503], [4.324, 0.784, 19.242], [3.896, 4.214, 24.505], [8.656, 2.376, 18.907], [5.332, 7.716, 22.975], [0.623, 3.145, 18.609], [4.221, 5.966, 22.692], [9.505, 0.493, 19.102], [1.45, 7.715, 24.448], [0.087, 4.219, 22.976], [2.895, 4.345, 20.51], [1.756, 9.494, 20.276], [9.143, 0.716, 24.496], [9.47, 9.47, 22.68], [8.023, 7.316, 16.26], [3.891, 0.71, 24.498], [1.501, 2.476, 22.492], [2.852, 9.975, 18.452], [0.33, 4.257, 20.841], [2.881, 0.698, 20.671], [4.564, 7.641, 18.774], [5.338, 4.218, 22.979], [5.615, 4.171, 20.843], [1.691, 2.582, 20.28], [5.193, 7.698, 16.866], [4.223, 2.468, 22.692], [1.497, 9.467, 22.489], [9.146, 4.217, 24.499], [5.332, 0.716, 22.973], [0.439, 0.893, 17.539], [9.51, 7.685, 19.343], [1.454, 4.218, 24.453], [1.245, 3.766, 15.86], [9.471, 5.969, 22.689], [9.256, 5.888, 15.766], [9.212, 4.26, 16.899], [3.047, 5.879, 14.761], [2.834, 4.724, 16.399], [2.074, 0.132, 16.662], [3.084, 5.633, 18.176], [1.899, 7.508, 14.801], [10.314, 2.527, 16.493], [0.296, 9.277, 18.93], [8.645, 1.416, 16.13], [5.712, 2.382, 18.93], [2.599, 8.964, 15.838], [2.855, 7.709, 19.984], [6.83, 9.923, 16.216], [5.548, 5.881, 18.94], [6.534, 8.213, 15.898], [6.107, 1.912, 15.504], [4.027, 4.373, 13.048], [3.756, 1.235, 16.509], [9.786, 4.258, 12.841], [3.846, 3.309, 14.738], [8.3, 9.348, 18.826], [4.574, 3.75, 16.972], [0.311, 6.062, 18.891]]}, "structure_after_r2SCAN": {"cell_angstrom": [10.5, 10.5, 30.0], "elements": "O O Si O O Si O Si Si O O O Si O O O O O O O O O O Si O O O O O Si Si O Si Si O O O O Si O O O O Si Si O Si Si Si O O Si Si O Si O O O Si O O O Si O Si O O Si O O O Si O O Hf O O O Hf O Hf O O O O O O Hf O O Hf O O O O O Hf O Hf O Hf O Hf O Hf Hf O Hf Hf Hf O Hf O O Hf O O Hf O Hf O Hf O O O O O O O O Hf Hf O Hf O O O O Hf O Hf O O O Sn O O Sn Sn O Sn Sn O O O O O O O Ge O Sn O Ge O O O O", "tags": "101110010000011110111100011001100101111000100010100000101101001000011010121221211211122112111121122211222212222121212122112212211112111222211212111111111111111111111111", "positions_angstrom": [[6.681, 7.266, 11.549], [4.267, 9.809, 9.103], [3.038, 1.388, 11.941], [9.932, 2.78, 13.799], [1.611, 1.872, 12.559], [1.011, 0.326, 7.056], [6.202, 9.382, 7.183], [8.236, 0.32, 12.414], [4.406, 6.244, 7.525], [1.91, 1.123, 5.954], [3.037, 5.492, 7.915], [6.726, 3.792, 5.495], [10.164, 8.204, 6.943], [1.142, 6.471, 10.25], [9.852, 0.483, 12.623], [3.389, 10.428, 12.631], [8.74, 3.948, 11.432], [7.624, 4.59, 7.913], [2.428, 9.015, 10.655], [7.53, 0.25, 13.852], [4.124, 2.565, 12.08], [2.798, 1.101, 10.368], [8.337, 10.475, 8.173], [10.288, 6.881, 9.485], [7.386, 8.302, 9.222], [1.805, 3.996, 9.656], [8.052, 9.493, 11.519], [5.408, 3.419, 7.777], [9.9, 5.67, 8.479], [2.993, 8.892, 12.171], [7.245, 0.709, 15.379], [10.489, 1.35, 7.761], [3.357, 1.663, 6.481], [1.706, 5.086, 10.858], [8.288, 2.269, 6.841], [0.79, 4.641, 12.141], [3.143, 5.324, 11.539], [3.022, 2.308, 18.68], [7.827, 8.075, 10.76], [9.252, 4.658, 5.991], [2.946, 2.609, 7.762], [0.332, 9.541, 6.33], [4.265, 7.925, 12.422], [2.288, 4.052, 8.09], [7.985, 3.82, 6.523], [8.599, 2.178, 9.477], [7.825, 2.839, 10.713], [4.647, 9.438, 7.562], [2.79, 10.19, 9.607], [0.233, 6.815, 6.308], [1.908, 10.267, 8.28], [6.268, 4.406, 8.766], [8.918, 1.454, 8.08], [4.84, 5.424, 6.159], [4.553, 2.336, 15.773], [10.433, 8.205, 8.557], [1.704, 8.253, 12.942], [6.523, 3.678, 10.183], [7.622, 9.087, 7.836], [9.184, 7.178, 10.648], [4.16, 0.255, 6.709], [5.475, 5.844, 8.733], [0.356, 1.445, 13.456], [4.175, 7.852, 7.315], [10.364, 5.351, 6.946], [8.543, 8.26, 6.784], [1.026, 4.237, 7.089], [5.658, 7.152, 12.802], [6.303, 7.916, 14.071], [4.233, 2.712, 5.565], [7.527, 1.61, 11.711], [5.255, 3.833, 6.18], [5.469, 5.568, 13.146], [6.571, 0.564, 24.2], [6.98, 2.252, 20.162], [6.574, 4.064, 24.21], [1.32, 0.562, 24.201], [7.98, 7.56, 20.539], [2.615, 9.305, 23.832], [0.825, 0.925, 14.92], [6.822, 5.798, 20.174], [9.341, 2.312, 22.441], [5.486, 0.555, 20.625], [9.024, 5.454, 13.783], [7.986, 0.453, 20.393], [9.012, 7.564, 24.253], [6.619, 5.811, 22.249], [4.306, 3.945, 18.952], [7.967, 4.069, 20.393], [6.616, 9.314, 22.243], [1.564, 5.847, 20.062], [0.214, 0.652, 20.386], [0.261, 7.534, 20.642], [5.441, 7.527, 20.492], [6.62, 2.32, 22.247], [8.174, 5.894, 18.617], [9.383, 4.188, 18.931], [1.368, 5.808, 22.249], [2.618, 2.308, 23.835], [6.572, 7.565, 24.202], [6.771, 9.281, 20.15], [0.422, 6.696, 15.817], [7.867, 9.311, 23.827], [4.088, 9.307, 22.441], [-0.046, 0.562, 22.727], [7.868, 2.31, 23.831], [5.284, 9.343, 18.732], [7.868, 5.811, 23.834], [2.616, 5.806, 23.836], [-0.047, 7.561, 22.728], [3.761, 7.558, 24.259], [4.192, 0.628, 19.012], [3.766, 4.056, 24.261], [8.541, 2.24, 18.715], [5.202, 7.558, 22.731], [0.496, 3.042, 18.344], [4.09, 5.808, 22.448], [9.363, 0.328, 18.85], [1.32, 7.558, 24.204], [-0.043, 4.061, 22.731], [2.75, 4.196, 20.286], [1.611, 9.346, 20.045], [9.012, 0.558, 24.252], [9.339, 9.312, 22.436], [8.033, 7.335, 16.189], [3.76, 0.553, 24.254], [1.37, 2.318, 22.248], [2.719, 9.81, 18.234], [0.198, 4.094, 20.594], [2.757, 0.534, 20.45], [4.421, 7.483, 18.571], [5.207, 4.06, 22.735], [5.488, 4.008, 20.613], [1.551, 2.418, 20.049], [5.129, 7.542, 16.675], [4.093, 2.311, 22.448], [1.366, 9.309, 22.245], [9.016, 4.059, 24.255], [5.202, 0.558, 22.729], [0.382, 0.755, 17.374], [9.36, 7.541, 19.093], [1.323, 4.061, 24.209], [1.124, 3.656, 15.648], [9.34, 5.811, 22.445], [9.167, 5.828, 15.696], [9.088, 4.142, 16.714], [2.957, 5.731, 14.615], [2.692, 4.583, 16.247], [1.989, -0.002, 16.459], [2.932, 5.53, 17.992], [1.809, 7.37, 14.646], [10.241, 2.427, 16.39], [0.149, 9.12, 18.696], [8.574, 1.282, 16.094], [5.58, 2.231, 18.702], [2.537, 8.832, 15.656], [2.714, 7.565, 19.77], [6.69, 9.862, 16.107], [5.405, 5.717, 18.72], [6.489, 8.142, 15.793], [6.045, 1.854, 15.405], [3.976, 4.331, 12.989], [3.694, 1.086, 16.362], [9.744, 4.231, 12.799], [3.732, 3.156, 14.602], [8.145, 9.199, 18.579], [4.442, 3.642, 16.814], [0.167, 5.916, 18.648]]}, "run_times": ["melt and quench of 2 cells with the learned potential PET-MAD, 64 runs (168 atoms): 3,478 to 8,667 s each on 4 vCPUs (AMD EPYC).", "r²SCAN relaxation, 128 runs (168 atoms): 98 to 833 s each on 16 vCPUs (AMD EPYC, Intel Xeon).", "HSE06 single point, 4 runs (168 atoms): 520 to 907 s each on 16 vCPUs (AMD EPYC, Intel Xeon)."]}